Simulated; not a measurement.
{"formula": "CuAlBr4", "space_group": "P-42c", "property": "Raman spectrum", "method": {"name": "harmonic modes at Γ, from force constants by displacements in r²SCAN+rVV10, and Born charges and Raman tensors by perturbation theory in r²SCAN, with Placzek's formula for a powder's areas at 532 nm and 300 K, off resonance", "program": "The DFT code, with our own scripts for the modes, their symmetries and their areas", "known_error": "In our tests on 40 insulators, half of 110 measured Raman lines were met within 1.4%, and nine in ten within 7%; the line of largest area was the one that is measured strongest in 8 of 10 crystals (whose spectra we took from memory), and no efficiency was set against a measured one."}, "notes": ["Strongest means of largest area. Widths aren't calculated, and a narrow line may stand taller.", "Only a few kinds of bond are examined in naming a mode's motion, so it may also stretch others.", "Copper's filled 3d levels lie too high in r²SCAN, which often makes the gap far too narrow, so the electrons' response may be several times too large.", "Stability away from Γ wasn't calculated.", "The remaining notes are on the crystal's structure and ground state.", "r²SCAN+rVV10 puts Cu's and Ag's filled d levels too high, so such a compound's gap is typically 1 to 2 eV too narrow, and can close."], "caution": "Some of these results are doubtful; see the notes after them.", "structure": {"cell": {"a": 5.617, "c": 10.573}, "sites": [["Cu", "2e", 0, 0, 0], ["Al", "2b", 0.5, 0, 0.25], ["Br", "8n", 0.2479, 0.265, 0.6267]], "relaxed_in": "r²SCAN+rVV10", "starting_structure": "a measured one from the Crystallography Open Database"}, "values": {"lines_allowed_by_symmetry": 20, "strongest_line_cm-1": 209, "strongest_line_percent_of_area": 36, "strongest_line_efficiency_1e-9_per_cm_per_sr": 230, "total_efficiency_1e-9_per_cm_per_sr": 620, "lines": [{"frequency_cm-1": 45, "symmetry": "E", "area_percent_of_strongest": null, "kinetic_energy_and_motion": "Br 67%, Cu 29%"}, {"frequency_cm-1": 50, "symmetry": "E", "area_percent_of_strongest": null, "kinetic_energy_and_motion": "Br 87%"}, {"frequency_cm-1": 51, "symmetry": "E", "area_percent_of_strongest": 21, "kinetic_energy_and_motion": "Br 86%"}, {"frequency_cm-1": 52, "symmetry": "B2", "area_percent_of_strongest": 18, "kinetic_energy_and_motion": "Br 60%, Cu 40%"}, {"frequency_cm-1": 69, "symmetry": "B1", "area_percent_of_strongest": 6, "kinetic_energy_and_motion": "Cu 63%, Br 37%"}, {"frequency_cm-1": 75, "symmetry": "E", "area_percent_of_strongest": "<1", "kinetic_energy_and_motion": "Br 49%, Cu 40%"}, {"frequency_cm-1": 84, "symmetry": "B1", "area_percent_of_strongest": "<1", "kinetic_energy_and_motion": "Br 96%"}, {"frequency_cm-1": 88, "symmetry": "A1", "area_percent_of_strongest": "<1", "kinetic_energy_and_motion": "Br 100%"}, {"frequency_cm-1": 107, "symmetry": "E", "area_percent_of_strongest": 10, "kinetic_energy_and_motion": "Br 85%"}, {"frequency_cm-1": 113, "symmetry": "B2", "area_percent_of_strongest": 9, "kinetic_energy_and_motion": "Br 87%"}, {"frequency_cm-1": 148, "symmetry": "B2", "area_percent_of_strongest": "<1", "kinetic_energy_and_motion": "Br 57%, Cu 43%; stretches Cu–Br"}, {"frequency_cm-1": 150, "symmetry": "A1", "area_percent_of_strongest": 22, "kinetic_energy_and_motion": "Br 100%"}, {"frequency_cm-1": 154, "symmetry": "E", "area_percent_of_strongest": 1, "kinetic_energy_and_motion": "Cu 50%, Br 50%; stretches Cu–Br"}, {"frequency_cm-1": 164, "symmetry": "B1", "area_percent_of_strongest": 25, "kinetic_energy_and_motion": "Br 68%, Cu 32%; stretches Cu–Br"}, {"frequency_cm-1": 169, "symmetry": "E", "area_percent_of_strongest": 58, "kinetic_energy_and_motion": "Br 63%, Cu 36%; stretches Cu–Br"}, {"frequency_cm-1": 205, "symmetry": "B1", "area_percent_of_strongest": "<1", "kinetic_energy_and_motion": "Br 99%"}, {"frequency_cm-1": 209, "symmetry": "A1", "area_percent_of_strongest": 100, "kinetic_energy_and_motion": "Br 100%"}, {"frequency_cm-1": 375, "symmetry": "B2", "area_percent_of_strongest": "<1", "kinetic_energy_and_motion": "Al 82%, Br 18%; stretches Al–Br"}, {"frequency_cm-1": 378, "symmetry": "E", "area_percent_of_strongest": "<1", "kinetic_energy_and_motion": "Al 81%, Br 19%; stretches Al–Br"}, {"frequency_cm-1": 400, "symmetry": "E", "area_percent_of_strongest": "<1", "kinetic_energy_and_motion": "Al 83%, Br 17%; stretches Al–Br"}], "optical_modes_by_where_symmetry_allows_them": {"Raman": "3A1 + 4B1", "Raman and infrared": "4B2 + 9E", "neither Raman nor infrared": "4A2"}, "mean_electronic_permittivity": 3.51}, "ground_state": {"method": "r²SCAN+rVV10", "program": "dft", "energy_above_hull_meV_per_atom": 0, "magnetic_order": "none"}, "notes_on_the_results": {"notes": ["Its lines under 50 cm⁻¹ aren't counted among the strongest, in the shares or in the efficiencies. They lie close to the laser's own line, and their areas go nearly as the inverse square of an unsure frequency. As calculated, and in percent of the strongest line above 50 cm⁻¹, those areas are under 1 at 45 and 50 at 50 cm⁻¹.", "In the vibration at 209 cm⁻¹, with the largest move of an atom taken as 0.1 Å, the first-order changes of length include +0.10 Å for Al–Br (2.32 Å long) and −0.05 Å for Cu–Br (2.44 Å long).", "With a least direct gap of only 2.84 eV in r²SCAN+rVV10, the Raman strengths are rough, and in our test a gap of 1.2 eV gave ZnO the wrong strongest line. They grow fast as a gap narrows, so any error in the gap shows in them, and a laser of 2.33 eV that is near the real gap, or above it, gives other strengths, by resonance.", "Polar modes are given at their transverse frequencies, with only the Raman area that is scattered within about 15 cm⁻¹ of those. Their longitudinal and oblique waves scatter at other frequencies, up to 414 cm⁻¹, and are left out of the lines, the total and the shares."]}, "run_times": {"this_property": ["r²SCAN+rVV10 finite-difference Γ-point phonons with their ground state (12 atoms, 75 k-points): 59 s on 16 vCPUs (AMD EPYC).", "r²SCAN DFPT permittivity and Born charges with their ground state (12 atoms, 75 k-points, further k-points of its own for the field's response): 14 s on 16 vCPUs (AMD EPYC).", "r²SCAN DFPT Raman tensors and χ⁽²⁾ with their ground state (12 atoms, 48 k-points, further k-points of its own for the field's response): 95 s on 16 vCPUs (Intel Xeon).", "Together these used 45 vCPU-minutes."]}}